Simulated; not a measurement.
{"formula": "AgGa5Al6", "space_group": "C2/m", "property": "Bader charges", "method": {"name": "r²SCAN, with Bader's analysis of the density", "program": "our DFT code", "known_error": "In our tests on over 100 crystals, our DFT code's and VASP's mean charges of an element differed by 0.01 e in the median, and by about 0.3 e at most, in perchlorates, where our DFT code's match a calculation with all the electrons."}, "notes": ["Sites are numbered by element in the order of the structure's list, and are given only where an element's atoms differ by 0.05 e or more.", "A Bader charge is not an oxidation state: in a salt it's usually smaller, and in an alloy it also counts how the atoms share the space.", "Our own script averages the atoms' charges, and gives any maximum of the density on a bond between two like atoms of a non-metal or metalloid to those atoms.", "Electrons between the atoms, as in an electride, count as an atom's unless the density has a maximum there."], "values": {"mean_charges_e": {"Ag": -0.71, "Ga": -0.46, "Al": 0.51}, "charges_of_unlike_sites_e": {"Ga1": -0.49, "Ga2": -0.48, "Ga3": -0.43}, "mean_basin_volumes_Å3": {"Ag": 20.0, "Ga": 18.6, "Al": 14.2}}, "structure": {"cell": {"a": 9.266, "b": 8.723, "c": 4.993, "beta": 100.35}, "sites": [["Ag", "2a", 0, 0, 0], ["Ga", "2d", 0, 0.5, 0.5], ["Ga", "4g", 0, 0.3317, 0], ["Ga", "4h", 0, 0.1653, 0.5], ["Al", "4i", 0.2522, 0, 0.7571], ["Al", "8j", 0.25, 0.1657, 0.2544]], "relaxed_in": "r²SCAN", "starting_structure": "a calculated one from the Alexandria database"}, "ground_state": {"method": "r²SCAN", "program": "our DFT code", "energy_above_hull_meV_per_atom": 90, "magnetic_order": "none"}, "run_times": {"this_property": ["Our DFT code, r²SCAN single point with Bader charges (12 atoms, 500 k-points): 9 s on 16 vCPUs (AMD EPYC)."]}}